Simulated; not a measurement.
{"material": "amorphous HfO₂ on InGaP₂", "family": "amorphous insulators on silicon, germanium and other cubic channels", "design": {"channel": "InGaP2", "host": "Hf", "guest": "Hf", "share": 0.3, "nitrogen": 0}, "what": "one periodic stack of amorphous HfO₂ and InGaP₂(001), with two interfaces", "formula": "Ga24Hf42In24O96P40", "method": "A stack is periodic, with two abrupt interfaces on InGaP₂(001), and has no native oxide, interlayer, hydrogen or fixed charge. Both of the channel's faces end in Ga and In. The insulator has just enough extra anions to take the electrons of the faces' cut bonds. The channel is an unstrained, ordered cell of eight atoms, and not a random alloy. The insulator was melted and quenched between the faces by the learned potential PET-MAD, with every mass set to 25 u, under restraints that keep the channel whole, its back bonds free of anions, the anions apart and the film unpolarised. Then r²SCAN relaxed it for up to about eight steps at one k-point, with the channel's inner planes held, and lined up the two sides by the potentials at their atoms. The insulator's edges are medians over 6 cells of the glass alone, which PET-MAD quenched and r²SCAN relaxed. They are from PBE0 with 1/ε∞ of exact exchange, in one snapshot of PET-MAD's zero-point and 300 K vibrations. The channel's edges are HSE06's at r²SCAN's lattice, with the valence edge raised as spin–orbit coupling raises r²SCAN's. The code is our DFT code, but for the channel's lattice and spin–orbit shift and the glass's ε∞, which are VASP's.", "check_against_measurements": {"summary": "This method failed its check, against internal photoemission from one group on 12 channels and photoemission from seven groups on silicon. Between channels, a change in the insulator's conduction edge over the channel's valence edge was 0.68 eV off (root mean square), where 0.5 was allowed and predicting no change gives 0.70. A change of insulator was 0.69 eV off for electrons, against 0.64, and 0.87 for holes, against 0.92. Without silica, both were about twice as far off as predicting no change. Against internal photoemission, the conduction edges of insulators other than silica lay 0.5 eV too low on silicon, on average, and 0.5 eV too high on germanium. Barriers for holes were 0.7 eV too high on average, and Al₂O₃'s and HfO₂'s on silicon 0.9 to 2.3 eV too high. Nine of the alloy channels weren't compared, SiGe among them. The channel's gap, which the barrier for electrons subtracts, is unchecked, as are the density, the permittivity and the bonds.", "properties": {}}, "caveats": ["The potential feels no long-range field, and it sets where the ions near the interface end up, and so the interface's dipole. Melting eight pairs again in r²SCAN moved their mean barriers by up to 0.7 eV, and the standard errors leave that out.", "A stack has a gap if r²SCAN gives it over 0.3 eV at its one k-point. The others are averaged in, and the mean is unsound if they are the majority.", "By our own rule, a cell is partly crystallised if its cations' strongest Bragg peak is over half a perfect crystal's. Glassy ones have 0.15 to 0.4 of it, and some lie between.", "The hybrid's gaps of these glasses can miss those of real films by about 2 eV either way. Silica's is 9.9 eV against a measured 8.9 (Afanas'ev and Stesmans, 2000)."], "this_stack": {"electron_barrier_ev": 1.883, "hole_barrier_ev": 2.61, "r2scan_gap_at_one_k_point_ev": 2.106}, "mean_of_all_stacks": {"electron_barrier_ev": 2.104, "hole_barrier_ev": 2.387, "percent_with_a_gap": 100.0}, "partly_crystallised": false, "strongest_bragg_peak_of_the_cations": 0.189, "mean_atom_of_the_channel_faces": {"bonds_to_insulator_anions": 2.312, "bonds_to_insulator_cations": 0.062, "bonds_along_the_face": 0.0, "share_with_under_four_bonds": 0.062}, "largest_force_left_ev_angstrom": 0.092, "quench_ps": 13.8, "structure_from_learned_potential": {"lattice_angstrom": [[11.355, 0.0, 0.0], [0.0, 11.355, 0.0], [0.0, 0.0, 30.523]], "sites_fractional": [["Ga", 0.002, 0.9972, 0.459], ["In", 0.2402, 0.2327, 0.4596], ["Ga", 0.0239, 0.4872, 0.4643], ["In", 0.262, 0.7519, 0.4757], ["Ga", 0.5033, 0.9874, 0.4711], ["In", 0.7911, 0.2859, 0.4677], ["Ga", 0.5051, 0.499, 0.4598], ["In", 0.7242, 0.7151, 0.4715], ["P", 0.1208, 0.3692, 0.4117], ["P", 0.4021, 0.1241, 0.4211], ["P", 0.1239, 0.8653, 0.4205], ["P", 0.3854, 0.6313, 0.4204], ["P", 0.6285, 0.3764, 0.4186], ["P", 0.8794, 0.1262, 0.4166], ["P", 0.6172, 0.8655, 0.4229], ["P", 0.8913, 0.6227, 0.4261], ["Ga", 0.997, 0.2455, 0.3702], ["In", 0.2543, 1.0, 0.3741], ["Ga", 0.0015, 0.7503, 0.3742], ["In", 0.2546, 0.5051, 0.3716], ["Ga", 0.506, 0.2524, 0.3726], ["In", 0.7455, 0.9968, 0.3731], ["Ga", 0.5, 0.7517, 0.3727], ["In", 0.7582, 0.5073, 0.3724], ["P", 0.1144, 0.125, 0.3255], ["P", 0.3856, 0.375, 0.3255], ["P", 0.1144, 0.625, 0.3255], ["P", 0.3856, 0.875, 0.3255], ["P", 0.6144, 0.125, 0.3255], ["P", 0.8856, 0.375, 0.3255], ["P", 0.6144, 0.625, 0.3255], ["P", 0.8856, 0.875, 0.3255], ["Ga", 0.0, 0.0, 0.279], ["In", 0.25, 0.25, 0.279], ["Ga", 0.0, 0.5, 0.279], ["In", 0.25, 0.75, 0.279], ["Ga", 0.5, 0.0, 0.279], ["In", 0.75, 0.25, 0.279], ["Ga", 0.5, 0.5, 0.279], ["In", 0.75, 0.75, 0.279], ["P", 0.1144, 0.375, 0.2325], ["P", 0.3856, 0.125, 0.2325], ["P", 0.1144, 0.875, 0.2325], ["P", 0.3856, 0.625, 0.2325], ["P", 0.6144, 0.375, 0.2325], ["P", 0.8856, 0.125, 0.2325], ["P", 0.6144, 0.875, 0.2325], ["P", 0.8856, 0.625, 0.2325], ["Ga", 0.0, 0.25, 0.186], ["In", 0.25, 0.0, 0.186], ["Ga", 0.0, 0.75, 0.186], ["In", 0.25, 0.5, 0.186], ["Ga", 0.5, 0.25, 0.186], ["In", 0.75, 0.0, 0.186], ["Ga", 0.5, 0.75, 0.186], ["In", 0.75, 0.5, 0.186], ["P", 0.1144, 0.125, 0.1395], ["P", 0.3856, 0.375, 0.1395], ["P", 0.1144, 0.625, 0.1395], ["P", 0.3856, 0.875, 0.1395], ["P", 0.6144, 0.125, 0.1395], ["P", 0.8856, 0.375, 0.1395], ["P", 0.6144, 0.625, 0.1395], ["P", 0.8856, 0.875, 0.1395], ["Ga", 0.0038, 0.9971, 0.0938], ["In", 0.2539, 0.2471, 0.0944], ["Ga", 0.9962, 0.5046, 0.0945], ["In", 0.249, 0.7475, 0.0908], ["Ga", 0.5026, 0.9987, 0.0945], ["In", 0.7492, 0.2522, 0.0897], ["Ga", 0.5029, 0.4981, 0.0908], ["In", 0.7522, 0.7471, 0.0936], ["P", 0.1256, 0.3897, 0.0507], ["P", 0.3852, 0.1176, 0.0479], ["P", 0.1132, 0.8777, 0.0451], ["P", 0.3879, 0.6222, 0.0429], ["P", 0.6168, 0.3777, 0.04], ["P", 0.8832, 0.1108, 0.0456], ["P", 0.6178, 0.8764, 0.05], ["P", 0.8849, 0.6231, 0.0456], ["Ga", 0.028, 0.2332, 0.0214], ["In", 0.2767, 0.9734, 0.0001], ["Ga", 0.9875, 0.7597, 0.9987], ["In", 0.2828, 0.4719, 0.9958], ["Ga", 0.5108, 0.2197, 0.9995], ["In", 0.76, 0.9659, 0.9946], ["Ga", 0.5047, 0.7612, 0.0013], ["In", 0.7245, 0.5415, 0.9956], ["O", 0.209, 0.7389, 0.6419], ["Hf", 0.4682, 0.278, 0.5397], ["O", 0.1503, 0.5689, 0.4915], ["Hf", 0.4266, 0.9454, 0.6487], ["O", 0.7603, 0.2057, 0.6158], ["Hf", 0.4129, 0.603, 0.8539], ["O", 0.2723, 0.0024, 0.6233], ["Hf", 0.6771, 0.7028, 0.6599], ["O", 0.5595, 0.2157, 0.8757], ["O", 0.8707, 0.8334, 0.9673], ["O", 0.7698, 0.1115, 0.9067], ["Hf", 0.1502, 0.3463, 0.7083], ["Hf", 0.6197, 0.8918, 0.5738], ["O", 0.9937, 0.3816, 0.6713], ["Hf", 0.2601, 0.5602, 0.6462], ["Hf", 0.5876, 0.3286, 0.824], ["Hf", 0.8952, 0.8787, 0.6813], ["O", 0.1043, 0.9164, 0.6939], ["O", 0.0349, 0.1434, 0.8871], ["Hf", 0.1159, 0.9852, 0.8834], ["O", 0.3377, 0.3589, 0.5785], ["O", 0.5193, 0.2177, 0.6046], ["Hf", 0.6694, 0.4143, 0.7252], ["O", 0.7243, 0.7859, 0.5347], ["Hf", 0.123, 0.7346, 0.5822], ["Hf", 0.372, 0.1143, 0.7615], ["O", 0.2202, 0.9622, 0.9364], ["Hf", 0.0867, 0.0677, 0.729], ["Hf", 0.9179, 0.2241, 0.6576], ["O", 0.3175, 0.6264, 0.7031], ["O", 0.6971, 0.0627, 0.7058], ["O", 0.4222, 0.5848, 0.7901], ["Hf", 0.0361, 0.2167, 0.532], ["O", 0.4044, 0.4009, 0.4951], ["O", 0.0021, 0.2043, 0.5978], ["O", 0.8202, 0.5131, 0.7316], ["O", 0.7908, 0.5752, 0.6467], ["O", 0.1454, 0.0741, 0.5581], ["O", 0.4489, 0.1506, 0.945], ["O", 0.6412, 0.121, 0.9832], ["Hf", 0.7745, 0.6098, 0.791], ["O", 0.5532, 0.7254, 0.8768], ["Hf", 0.8022, 0.1429, 0.7528], ["O", 0.3714, 0.6171, 0.5354], ["O", 0.0929, 0.1254, 0.4784], ["O", 0.2631, 0.9871, 0.8527], ["O", 0.0309, 0.9202, 0.8303], ["O", 0.3411, 0.6716, 0.9132], ["Hf", 0.2552, 0.4776, 0.5336], ["Hf", 0.6001, 0.0698, 0.92], ["O", 0.9764, 0.7228, 0.6931], ["O", 0.939, 0.92, 0.5058], ["O", 0.7678, 0.2745, 0.6936], ["O", 0.5904, 0.5842, 0.7052], ["Hf", 0.4178, 0.2948, 0.9074], ["O", 0.1719, 0.3239, 0.5175], ["O", 0.3726, 0.1364, 0.5273], ["O", 0.4027, 0.8556, 0.9695], ["Hf", 0.6296, 0.1735, 0.6589], ["O", 0.0968, 0.6862, 0.9651], ["O", 0.5591, 0.4278, 0.5761], ["O", 0.9424, 0.3709, 0.4963], ["O", 0.6317, 0.2528, 0.5146], ["O", 0.8612, 0.1717, 0.5217], ["O", 0.5849, 0.7722, 0.7743], ["O", 0.2076, 0.8251, 0.5377], ["Hf", 0.7041, 0.7425, 0.9123], ["O", 0.7347, 0.822, 0.7065], ["O", 0.9117, 0.5133, 0.8103], ["O", 0.7025, 0.9825, 0.7847], ["O", 0.7585, 0.3519, 0.8571], ["Hf", 0.0926, 0.555, 0.808], ["O", 0.5495, 0.326, 0.6831], ["O", 0.7725, 0.9859, 0.5761], ["O", 0.2618, 0.2576, 0.8866], ["Hf", 0.721, 0.1422, 0.555], ["O", 0.1731, 0.7973, 0.8788], ["Hf", 0.9308, 0.5488, 0.6831], ["O", 0.9282, 0.0438, 0.6579], ["O", 0.5885, 0.7223, 0.6022], ["O", 0.4546, 0.0612, 0.702], ["Hf", 0.1176, 0.2935, 0.9189], ["O", 0.5863, 0.0026, 0.6305], ["Hf", 0.862, 0.4982, 0.8787], ["Hf", 0.3473, 0.8562, 0.903], ["Hf", 0.8651, 0.2077, 0.871], ["Hf", 0.8855, 0.847, 0.5597], ["O", 0.3054, 0.806, 0.7475], ["Hf", 0.1653, 0.7398, 0.7093], ["Hf", 0.0966, 0.0467, 0.6207], ["O", 0.4365, 0.8963, 0.5831], ["O", 0.9542, 0.3515, 0.9019], ["Hf", 0.4497, 0.3779, 0.6299], ["O", 0.7511, 0.6265, 0.8554], ["O", 0.9608, 0.2032, 0.7307], ["O", 0.3725, 0.9093, 0.4922], ["O", 0.5998, 0.5888, 0.4994], ["O", 0.0227, 0.5784, 0.8744], ["O", 0.214, 0.0084, 0.7711], ["O", 0.4283, 0.5543, 0.6242], ["Hf", 0.598, 0.9304, 0.7335], ["O", 0.4757, 0.9775, 0.7831], ["O", 0.5021, 0.8181, 0.6874], ["Hf", 0.8612, 0.9129, 0.8088], ["O", 0.6589, 0.9041, 0.9394], ["O", 0.2268, 0.2078, 0.7393], ["O", 0.1236, 0.4312, 0.7645], ["O", 0.797, 0.5765, 0.9334], ["O", 0.1842, 0.4571, 0.9376], ["O", 0.5944, 0.0126, 0.5241], ["Hf", 0.2255, 0.8518, 0.806], ["Hf", 0.5254, 0.5929, 0.5621], ["O", 0.49, 0.9618, 0.8823], ["O", 0.1194, 0.709, 0.7777], ["O", 0.3784, 0.7918, 0.8353], ["O", 0.0286, 0.8848, 0.6039], ["O", 0.4797, 0.436, 0.8665], ["O", 0.4554, 0.2413, 0.7915], ["O", 0.6866, 0.2697, 0.7706], ["O", 0.1758, 0.5567, 0.5866], ["O", 0.4141, 0.3624, 0.9687], ["O", 0.7999, 0.8144, 0.6282], ["O", 0.7365, 0.864, 0.857], ["O", 0.9192, 0.979, 0.7448], ["O", 0.615, 0.6771, 0.9689], ["O", 0.9686, 0.6933, 0.5606], ["Hf", 0.4531, 0.6784, 0.7391], ["O", 0.8662, 0.1194, 0.815], ["Hf", 0.5642, 0.871, 0.8315], ["O", 0.1159, 0.5554, 0.6881], ["Hf", 0.1629, 0.6313, 0.9103], ["O", 0.6375, 0.4805, 0.786], ["O", 0.2367, 0.559, 0.8476], ["O", 0.8581, 0.757, 0.7829], ["Hf", 0.3034, 0.9837, 0.5492], ["O", 0.1105, 0.1704, 0.6716], ["O", 0.1137, 0.2052, 0.9733], ["O", 0.2905, 0.3888, 0.6684]]}, "structure_after_r2scan": {"lattice_angstrom": [[11.355, 0.0, 0.0], [0.0, 11.355, 0.0], [0.0, 0.0, 30.523]], "sites_fractional": [["Ga", 0.9965, 0.0007, 0.4571], ["In", 0.2403, 0.2328, 0.4621], ["Ga", 0.017, 0.4885, 0.4627], ["In", 0.2572, 0.751, 0.4764], ["Ga", 0.4959, 0.9889, 0.4702], ["In", 0.7843, 0.2887, 0.465], ["Ga", 0.4959, 0.4997, 0.4605], ["In", 0.7144, 0.713, 0.4717], ["P", 0.1197, 0.3675, 0.4124], ["P", 0.3985, 0.1256, 0.4204], ["P", 0.1199, 0.8649, 0.4208], ["P", 0.3807, 0.6332, 0.4202], ["P", 0.6208, 0.3778, 0.4186], ["P", 0.8753, 0.1289, 0.4149], ["P", 0.6121, 0.8648, 0.4228], ["P", 0.8852, 0.6256, 0.4258], ["Ga", 0.9974, 0.246, 0.3699], ["In", 0.252, 0.9984, 0.3744], ["Ga", 0.9998, 0.7502, 0.3739], ["In", 0.2523, 0.5034, 0.3718], ["Ga", 0.5039, 0.2513, 0.372], ["In", 0.7431, 0.9942, 0.373], ["Ga", 0.4983, 0.7504, 0.3724], ["In", 0.7559, 0.5064, 0.3726], ["P", 0.1144, 0.125, 0.3255], ["P", 0.3856, 0.375, 0.3255], ["P", 0.1144, 0.625, 0.3255], ["P", 0.3856, 0.875, 0.3255], ["P", 0.6144, 0.125, 0.3255], ["P", 0.8856, 0.375, 0.3255], ["P", 0.6144, 0.625, 0.3255], ["P", 0.8856, 0.875, 0.3255], ["Ga", 0.0, 0.0, 0.279], ["In", 0.25, 0.25, 0.279], ["Ga", 0.0, 0.5, 0.279], ["In", 0.25, 0.75, 0.279], ["Ga", 0.5, 0.0, 0.279], ["In", 0.75, 0.25, 0.279], ["Ga", 0.5, 0.5, 0.279], ["In", 0.75, 0.75, 0.279], ["P", 0.1144, 0.375, 0.2325], ["P", 0.3856, 0.125, 0.2325], ["P", 0.1144, 0.875, 0.2325], ["P", 0.3856, 0.625, 0.2325], ["P", 0.6144, 0.375, 0.2325], ["P", 0.8856, 0.125, 0.2325], ["P", 0.6144, 0.875, 0.2325], ["P", 0.8856, 0.625, 0.2325], ["Ga", 0.0, 0.25, 0.186], ["In", 0.25, 0.0, 0.186], ["Ga", 0.0, 0.75, 0.186], ["In", 0.25, 0.5, 0.186], ["Ga", 0.5, 0.25, 0.186], ["In", 0.75, 0.0, 0.186], ["Ga", 0.5, 0.75, 0.186], ["In", 0.75, 0.5, 0.186], ["P", 0.1144, 0.125, 0.1395], ["P", 0.3856, 0.375, 0.1395], ["P", 0.1144, 0.625, 0.1395], ["P", 0.3856, 0.875, 0.1395], ["P", 0.6144, 0.125, 0.1395], ["P", 0.8856, 0.375, 0.1395], ["P", 0.6144, 0.625, 0.1395], ["P", 0.8856, 0.875, 0.1395], ["Ga", 0.0015, 0.999, 0.0939], ["In", 0.2512, 0.2498, 0.0944], ["Ga", 0.9943, 0.5063, 0.0943], ["In", 0.2476, 0.7491, 0.0909], ["Ga", 0.501, 1.0, 0.0942], ["In", 0.7475, 0.2539, 0.0897], ["Ga", 0.5007, 0.4997, 0.0903], ["In", 0.7494, 0.7499, 0.0933], ["P", 0.1228, 0.3918, 0.0499], ["P", 0.383, 0.1204, 0.0476], ["P", 0.1114, 0.8801, 0.0455], ["P", 0.3845, 0.6242, 0.0423], ["P", 0.6143, 0.3795, 0.0391], ["P", 0.8798, 0.1116, 0.0451], ["P", 0.6155, 0.8793, 0.0485], ["P", 0.882, 0.6258, 0.0449], ["Ga", 0.0251, 0.2344, 0.0213], ["In", 0.271, 0.9794, 0.9996], ["Ga", 0.9839, 0.7652, 0.9989], ["In", 0.2773, 0.4745, 0.9948], ["Ga", 0.5062, 0.2228, 0.9984], ["In", 0.7565, 0.97, 0.9924], ["Ga", 0.4982, 0.7653, 0.0003], ["In", 0.7182, 0.5474, 0.9954], ["O", 0.1851, 0.7443, 0.6408], ["Hf", 0.4544, 0.2823, 0.541], ["O", 0.1402, 0.5738, 0.4902], ["Hf", 0.4128, 0.9583, 0.6472], ["O", 0.7439, 0.2139, 0.6132], ["Hf", 0.4003, 0.6062, 0.8524], ["O", 0.258, 0.011, 0.6213], ["Hf", 0.6584, 0.713, 0.6594], ["O", 0.5506, 0.2188, 0.8743], ["O", 0.8728, 0.8428, 0.9661], ["O", 0.7609, 0.1139, 0.9049], ["Hf", 0.1297, 0.3527, 0.7077], ["Hf", 0.6095, 0.8984, 0.5743], ["O", 0.9769, 0.3903, 0.6687], ["Hf", 0.2395, 0.5679, 0.6457], ["Hf", 0.5773, 0.3342, 0.8236], ["Hf", 0.8757, 0.888, 0.6798], ["O", 0.0917, 0.9261, 0.6922], ["O", 0.0244, 0.1446, 0.8872], ["Hf", 0.0972, 0.9821, 0.8849], ["O", 0.3199, 0.3645, 0.5784], ["O", 0.4944, 0.2245, 0.6066], ["Hf", 0.6551, 0.4219, 0.7243], ["O", 0.71, 0.7922, 0.5336], ["Hf", 0.1057, 0.7409, 0.5806], ["Hf", 0.3563, 0.1247, 0.7612], ["O", 0.2056, 0.9601, 0.937], ["Hf", 0.073, 0.0749, 0.7279], ["Hf", 0.9022, 0.2318, 0.6548], ["O", 0.3009, 0.6407, 0.7006], ["O", 0.6818, 0.0753, 0.7045], ["O", 0.408, 0.5938, 0.7883], ["Hf", 0.0253, 0.2193, 0.5297], ["O", 0.3919, 0.4032, 0.4951], ["O", 0.9863, 0.2087, 0.5955], ["O", 0.8066, 0.5205, 0.7305], ["O", 0.7736, 0.5858, 0.6464], ["O", 0.1303, 0.0763, 0.5567], ["O", 0.4409, 0.1533, 0.9443], ["O", 0.6351, 0.1235, 0.9813], ["Hf", 0.7648, 0.612, 0.7908], ["O", 0.5407, 0.7259, 0.8741], ["Hf", 0.7895, 0.151, 0.7519], ["O", 0.3579, 0.6233, 0.5329], ["O", 0.087, 0.1285, 0.477], ["O", 0.2433, 0.9901, 0.8535], ["O", 0.0122, 0.9222, 0.8306], ["O", 0.3303, 0.6752, 0.9121], ["Hf", 0.2409, 0.4825, 0.5332], ["Hf", 0.5911, 0.0718, 0.9189], ["O", 0.9586, 0.7328, 0.6913], ["O", 0.9277, 0.923, 0.503], ["O", 0.753, 0.2866, 0.691], ["O", 0.5741, 0.5937, 0.7044], ["Hf", 0.4095, 0.2982, 0.9066], ["O", 0.1576, 0.3305, 0.5171], ["O", 0.3536, 0.1447, 0.5249], ["O", 0.3958, 0.8606, 0.9686], ["Hf", 0.6154, 0.1852, 0.6574], ["O", 0.0909, 0.6885, 0.9651], ["O", 0.5411, 0.4331, 0.5771], ["O", 0.9324, 0.3737, 0.494], ["O", 0.6156, 0.2589, 0.5158], ["O", 0.8506, 0.1743, 0.518], ["O", 0.5633, 0.7866, 0.7717], ["O", 0.1957, 0.8303, 0.5373], ["Hf", 0.6895, 0.7431, 0.91], ["O", 0.7163, 0.8342, 0.705], ["O", 0.9017, 0.5169, 0.8095], ["O", 0.6898, 0.994, 0.7821], ["O", 0.7492, 0.3555, 0.8563], ["Hf", 0.0814, 0.5602, 0.8078], ["O", 0.5338, 0.3367, 0.683], ["O", 0.7631, 0.9927, 0.5745], ["O", 0.2536, 0.2621, 0.8856], ["Hf", 0.7122, 0.1471, 0.5523], ["O", 0.1588, 0.7977, 0.8778], ["Hf", 0.9143, 0.5579, 0.6817], ["O", 0.9115, 0.0516, 0.6564], ["O", 0.5718, 0.7281, 0.6012], ["O", 0.4394, 0.0704, 0.7018], ["Hf", 0.1097, 0.2935, 0.9183], ["O", 0.5741, 0.0139, 0.6296], ["Hf", 0.8534, 0.501, 0.8785], ["Hf", 0.3334, 0.86, 0.9031], ["Hf", 0.8571, 0.2114, 0.8702], ["Hf", 0.8717, 0.8535, 0.5567], ["O", 0.2887, 0.8155, 0.7472], ["Hf", 0.1486, 0.7496, 0.7087], ["Hf", 0.0816, 0.053, 0.6194], ["O", 0.4257, 0.9072, 0.5822], ["O", 0.9479, 0.3551, 0.9004], ["Hf", 0.4284, 0.3855, 0.6307], ["O", 0.744, 0.6321, 0.8549], ["O", 0.9474, 0.2122, 0.7288], ["O", 0.363, 0.9139, 0.4915], ["O", 0.5887, 0.5902, 0.5002], ["O", 0.0121, 0.5833, 0.8739], ["O", 0.1971, 0.0164, 0.7712], ["O", 0.4071, 0.5618, 0.623], ["Hf", 0.5804, 0.9439, 0.7323], ["O", 0.4604, 0.9903, 0.7834], ["O", 0.4865, 0.8295, 0.6853], ["Hf", 0.8446, 0.9184, 0.8071], ["O", 0.6528, 0.9059, 0.9375], ["O", 0.2115, 0.2146, 0.7372], ["O", 0.11, 0.436, 0.7643], ["O", 0.7867, 0.5793, 0.9324], ["O", 0.1747, 0.4586, 0.9369], ["O", 0.5842, 0.0179, 0.5234], ["Hf", 0.2094, 0.8583, 0.8061], ["Hf", 0.5094, 0.5977, 0.5621], ["O", 0.476, 0.9648, 0.8824], ["O", 0.1044, 0.7142, 0.7772], ["O", 0.3635, 0.7988, 0.8351], ["O", 0.0116, 0.8915, 0.602], ["O", 0.4685, 0.4402, 0.865], ["O", 0.4432, 0.2511, 0.7901], ["O", 0.6749, 0.2785, 0.7692], ["O", 0.1597, 0.5644, 0.5852], ["O", 0.4093, 0.3676, 0.9671], ["O", 0.7789, 0.8241, 0.6265], ["O", 0.7184, 0.8696, 0.8542], ["O", 0.9049, 0.9861, 0.7431], ["O", 0.606, 0.6798, 0.9672], ["O", 0.9526, 0.6987, 0.5583], ["Hf", 0.4365, 0.6882, 0.7375], ["O", 0.8551, 0.1265, 0.8135], ["Hf", 0.5455, 0.8767, 0.8302], ["O", 0.0987, 0.5627, 0.689], ["Hf", 0.1524, 0.6321, 0.9103], ["O", 0.6252, 0.4884, 0.7855], ["O", 0.2258, 0.5614, 0.8466], ["O", 0.8395, 0.7632, 0.7806], ["Hf", 0.2906, 0.9886, 0.5477], ["O", 0.0944, 0.1775, 0.6698], ["O", 0.1115, 0.2062, 0.9729], ["O", 0.2696, 0.3968, 0.668]]}, "definitions": "The barrier for holes is the channel's valence edge less the insulator's, and that for electrons is the insulator's conduction edge less the channel's. By our own rule, the glass's valence edge passes over one filled level for every 20 anions, which in oxides usually puts it 0.2 to 0.7 eV under the highest, and with nitrogen can put it further. Its conduction edge passes over up to as many empty levels that are spread over fewer than ten atoms.", "run_times": ["r²SCAN and HSE06 on the channel's crystal in our DFT code (8 atoms): 85 s on 16 vCPUs (Intel Xeon).", "melt, quench and vibrations of the glass with PET-MAD, 6 runs (99 atoms): 858 to 1,550 s each on 4 vCPUs (AMD EPYC, Intel Xeon).", "r²SCAN relaxation of the glass in our DFT code, 6 runs (99 atoms): 121 to 575 s each on 16 vCPUs (AMD EPYC, Intel Xeon).", "levels of the glass in our DFT code, once with HSE06 and twice with dielectric-dependent PBE0, 6 runs (99 atoms): 457 to 883 s each on 16 vCPUs (AMD EPYC, Intel Xeon).", "melt and quench of the insulator on the channel with PET-MAD, 10 runs (226 atoms): 941 to 1,281 s each on 16 vCPUs (AMD EPYC).", "r²SCAN relaxation of the stack in our DFT code, 10 runs (226 atoms): 225 to 646 s each on 16 vCPUs (AMD EPYC, Intel Xeon)."]}